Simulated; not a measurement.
{"formula": "Ti3AlC2", "space_group": "P6_3/mmc", "property": "the bulk modulus, at the volume where the RPA's energy is least", "method": {"name": "the RPA on the bulk modulus, starting from the crystal as relaxed in r²SCAN", "program": "VASP 6.6.1; our DFT code", "by_quantity": ["bulk modulus: RPA"], "in_general": "Exact exchange plus correlation in the random-phase approximation (RPA), on r²SCAN's orbitals, at five volumes, without vibrations. The ground state's own method gives the curve's shape. Against measurements listed by Goldzak et al. (2022) and Levämäki et al. (2014), it missed on average by 2% for seven simple insulators, 4% for ten nonmagnetic transition metals and 7% for five soft metals. r²SCAN missed by 3, 8 and 6%. VASP gives the exchange and correlation energies, or our DFT code for a soft metal, and in a check the other repeats them. Our own scripts choose the cells, combine and extrapolate the runs, and fit the curve.", "caveats": ["The error is judged from the energies' scatter and their changes with the settings, and from the error of the volume, on which a modulus depends steeply. It leaves out the RPA's own error."]}, "notes": ["VASP calculated the energy by the RPA, with exact exchange, on r²SCAN's orbitals, at 10.37, 11.46, 12.67, 14.00 and 15.47 Å³ per atom. The cell's shape changes as it does under a slight pressure in r²SCAN. At each volume, r²SCAN relaxed the atoms.", "The error is judged from the energies' scatter and their changes with the settings, and from the error of the volume, on which a modulus depends steeply. It leaves out the RPA's own error. The calculations went as far as 36 k-points."], "values": {"bulk_modulus_by_the_RPA_in_GPa": 162}, "structure": {"cell": {"a": 3.069, "c": 18.631}, "sites": [["Ti", "2a", 0, 0, 0], ["Ti", "4f", "1/3", "2/3", 0.1271], ["Al", "2b", 0, 0, 0.25], ["C", "4f", "1/3", "2/3", 0.5694]], "relaxed_in": "r²SCAN", "starting_structure": "a calculated one from the Materials Project"}, "notes_on_the_results": {"notes": ["Bulk modulus by the RPA: 162 ± 14 GPa, at zero pressure and without vibrations. That is at 12.69 Å³ per atom, where its energy is least.", "From the same cells r²SCAN gives 167 GPa, at its own 12.67 Å³ per atom. The two methods' own moduli differ by no more than the error, so this doesn't settle which is the larger.", "At those volumes the RPA's energy lies 304, 71, 0, 55 and 211 meV per atom above the lowest of them, and r²SCAN's figures are 308, 72, 0, 61 and 222.", "r²SCAN's curve is scaled and tilted to fit the RPA's energies, which scatter about it by 0.6 meV per atom. The symmetry is kept, so nothing here tests whether the crystal is stable."], "on_the_method": {"uncertainty_of_the_calculation": {"bulk modulus": "14 GPa"}}}, "run_times": {"this_calculation": ["Our DFT code, r²SCAN relaxation in a fixed cell, 7 runs (12 atoms, 768 k-points): from 10 s (4 steps) to 27 s (5 steps) on 16 vCPUs, summing to 1.8 min."]}}